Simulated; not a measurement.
{"formula": "MgGa6Al3", "space_group": "P2_1/m", "property": "Bader charges", "method": {"name": "r²SCAN, with Bader's analysis of the density", "program": "our DFT code", "known_error": "In our tests on over 100 crystals, our DFT code's and VASP's mean charges of an element differed by 0.01 e in the median, and by about 0.3 e at most, in perchlorates, where our DFT code's match a calculation with all the electrons."}, "notes": ["Sites are numbered by element in the order of the structure's list, and are given only where an element's atoms differ by 0.05 e or more.", "A Bader charge is not an oxidation state: in a salt it's usually smaller, and in an alloy it also counts how the atoms share the space.", "Our own script averages the atoms' charges, and gives any maximum of the density on a bond between two like atoms of a non-metal or metalloid to those atoms.", "Electrons between the atoms, as in an electride, count as an atom's unless the density has a maximum there."], "values": {"mean_charges_e": {"Mg": 1.54, "Ga": -0.55, "Al": 0.58}, "charges_of_unlike_sites_e": {"Ga1": -0.78, "Ga2": -0.49, "Ga3": -0.42, "Ga4": -0.46, "Ga5": -0.31, "Ga6": -0.81, "Al1": 0.57, "Al2": 0.61, "Al3": 0.55}, "mean_basin_volumes_Å3": {"Mg": 6.6, "Ga": 20.5, "Al": 14.1}}, "structure": {"cell": {"a": 9.37, "b": 4.047, "c": 9.076, "beta": 92.18}, "sites": [["Mg", "2e", 0.1101, 0.25, 0.4448], ["Ga", "2e", 0.0029, 0.25, 0.7608], ["Ga", "2e", 0.2057, 0.25, 0.1442], ["Ga", "2e", 0.3991, 0.25, 0.5576], ["Ga", "2e", 0.5969, 0.25, 0.951], ["Ga", "2e", 0.6846, 0.25, 0.6533], ["Ga", "2e", 0.8026, 0.25, 0.3361], ["Al", "2e", 0.2975, 0.25, 0.8547], ["Al", "2e", 0.5083, 0.25, 0.2456], ["Al", "2e", 0.9002, 0.25, 0.0459]], "relaxed_in": "r²SCAN", "starting_structure": "a calculated one from the Alexandria database"}, "ground_state": {"method": "r²SCAN", "program": "our DFT code", "energy_above_hull_meV_per_atom": 103, "magnetic_order": "none"}, "run_times": {"this_property": ["Our DFT code, r²SCAN single point with Bader charges (20 atoms, 270 k-points): 25 s on 16 vCPUs (Intel Xeon)."]}}